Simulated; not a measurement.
{"formula": "ZrB12", "space_group": "Fm-3m", "property": "the elastic constants, and the bulk, shear and Young's moduli", "method": {"name": "small strains, starting from the crystal as relaxed in vdW-DF2", "program": "VASP 6.6.1", "run_in": "vdW-DF2", "as_run": ["VASP strained the relaxed crystal, in vdW-DF2."], "in_general": "The cell is strained slightly along each independent direction, its atoms are relaxed, and the elastic constants are read from the stresses, in the ground state's own method and magnetic order. The moduli are Hill's means for a dense polycrystal at 0 K. They say how a perfect crystal gives at first, and nothing of when it yields or breaks. Our DFT code, VASP or ABINIT gives the forces and stresses, and our own scripts fit the constants to them. Outside our DFT code they also relax the atoms, and they correct VASP's stress for its cutoff."}, "notes": ["VASP strained the relaxed crystal, in vdW-DF2."], "values": {"bulk_modulus_in_GPa": 218, "shear_modulus_in_GPa": 202, "Young's_modulus_in_GPa": 463}, "structure": {"cell": {"a": 7.458}, "sites": [["Zr", "4a", 0, 0, 0], ["B", "48i", 0.5, 0.1699, 0.1699]], "relaxed_in": "vdW-DF2", "starting_structure": "a measured one from the Crystallography Open Database"}, "notes_on_the_results": {"notes": ["Elastic constants in GPa (atoms relaxed under strains of about 2%): C₁₁ = 423, C₁₂ = 116, C₄₄ = 242.", "A polycrystal, by Hill's mean: bulk modulus 218 GPa, shear modulus 202 GPa, Young's modulus 463 GPa, Poisson's ratio 0.15."]}, "run_times": {"this_calculation": ["The learned potential PET-OMat, finite-difference Hessian to precondition DFT's relaxation, 2 runs (13 atoms): 12 to 13 s each on 4 vCPUs (AMD EPYC).", "VASP, vdW-DF2 relaxation in a fixed cell for the elastic constants, 2 runs (13 atoms, 11×11×11 k-mesh, 3 steps): 4.8 to 6.7 min each on 16 vCPUs (AMD EPYC).", "Together these used 3.1 vCPU-hours."]}}